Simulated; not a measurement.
{"formula": "KCoF4", "space_group": "Cmcm", "property": "relaxed structure and formation energy", "method": {"name": "r²SCAN+U (U = 2.3 eV on Co)", "program": "dft", "known_error": "On oxides and halides with a U in our tests, it missed measured formation enthalpies by 0.03 eV per atom and volumes by 1% on average. Its competing phases and elements may have used any of our builds. Put on one zero, their energies agreed within 0.13 meV per atom in nine of ten, but about one magnetic run in fifty ended in another state."}, "notes": ["A learned potential took the relaxation's first steps, and DFT finished it. No distortion of lower symmetry was looked for, except any that an order of spins or orbitals brings, so the crystal may be unstable against one.", "The hull is built from a list of measured and predicted phases of these elements, in the same method. Most of those were relaxed by a learned potential and then loosely by DFT, which in a few left the potential's cell as it was.", "The energies of the metals with a U, and of O₂, F₂ and Cl₂, each have a shift that is fitted to measured formation enthalpies.", "In our tests on fluorides of Cr and Co, the method favoured the metal's higher valence by about 0.2 eV per metal atom, which bears on the energy above the hull.", "A label such as F1 counts that element's sites, in the structure's order.", "The formation energy is relative to bcc K, Co's fitted energy and F₂'s fitted energy.", "Its gap is called direct or indirect in the zone of the magnetic cell, which is twice as large as the crystal's primitive cell and folds its bands.", "In our tests on five chlorides and bromides, the gap in r²SCAN with a U was up to 1.5 eV too narrow. We have tested no fluoride, whose gap may be several eV too narrow.", "r²SCAN+U can choose the wrong magnetic order, or give one to a crystal that really has none."], "caution": "Some of these results are doubtful; see the notes after them.", "values": {"formation_energy_eV_per_atom": -2.534, "energy_above_hull_meV_per_atom": 9, "band_gap_eV": 2.74, "gap_is_direct": true, "least_direct_gap_eV": 2.74, "density_g_per_cm3": 3.26, "volume_Å3_per_atom": 14.77, "magnetic_order": "antiferromagnetic", "kind_of_order_is_decided_in_this_method": true, "net_moment_μB_per_formula_unit": 0.0, "dimensions_of_bonding": 3, "is_polar": false, "nearest_neighbours_Å": {"Co–F": 1.83, "K–F": 2.64}, "neighbours": {"K": "9 F (7 at 2.64 to 2.78 and 2 at 3.24 Å) [2 more F at 3.64 Å]", "Co": "6 F (2 at 1.83, 2 at 1.97 and 2 at 1.98 Å) [CoF₆ octahedron]", "F1": "2 Co at 1.98 Å (180° apart) and 2 K at 3.24 Å", "F2": "2 Co at 1.97 Å (154° apart) and 1 K at 2.78 Å", "F3": "1 Co at 1.83 Å and 3 K (2 at 2.64 and 1 at 2.71 Å)"}, "shortest_distances_of_other_pairs_Å": {"K–Co": 3.75, "Co–Co": 3.84, "K–K": 3.95}, "lowest_mixture_of_other_formulas": [{"formula": "K2CoF5", "space_group": "C2/m", "share_of_atoms": 0.667, "formation_energy_eV_per_atom": -2.688, "structure_is_by_analogy": true}, {"formula": "CoF3", "space_group": "C2/c", "share_of_atoms": 0.333, "formation_energy_eV_per_atom": -2.131}], "energy_above_that_mixture_meV_per_atom": -31}, "structure": {"cell": {"a": 3.953, "b": 11.684, "c": 7.676}, "sites": [["K", "4c", 0, 0.2762, 0.25], ["Co", "4a", 0, 0, 0], ["F", "4b", 0, 0.5, 0], ["F", "4c", 0, 0.0378, 0.25], ["F", "8f", 0, 0.153, 0.5484]], "relaxed_in": "r²SCAN+U (U = 2.3 eV on Co)", "before_relaxation": {"source": "a calculated one, made by putting other elements into a structure from the Materials Project or the Crystallography Open Database and relaxing it with the learned potential PET-OMat", "space_group": "Cmcm", "cell": {"a": 3.989, "b": 12.094, "c": 7.73}, "sites": [["K", "4c", 0, 0.2749, 0.25], ["Co", "4a", 0, 0, 0], ["F", "4b", 0, 0.5, 0], ["F", "4c", 0, 0.0418, 0.25], ["F", "8f", 0, 0.1484, 0.5513]]}}, "notes_on_the_results": {"notes": ["Through its 6 F, Co shares corners with 4 Co (Co–F–Co 154 to 180°). That count leaves out K.", "The crystal lies 9 meV per atom above another structure of this formula, one built by analogy with a form of KMnF₄, in space group Pbcm. That structure has a formation energy of −2.542 eV per atom and 13.7 Å³ per atom, and is listed with 24 atoms in its primitive cell. On its own mesh of k-points, that structure's gap is 2.8 eV in r²SCAN+U (a full calculation may find another magnetic order, and a gap that differs by about 1 eV).", "The relaxed crystal is itself among the listed phases, one built by analogy with a form of KFeF₄.", "Occupations of the d shells' natural orbitals, out of 1 for each spin, with U = 2.3 eV on Co: Co, majority 1.00 × 3, 0.99 × 2 and minority 1.00, 0.31, 0.17, 0.12 × 2.", "The electrons with a U may settle in several states, and this is the lowest that a search found in this cell."]}, "run_times": {"relaxation_and_ground_state": ["r²SCAN+U single point, 19 runs: from 6 s (12 atoms, 48 k-points, spin-polarised) to 60 s (24 atoms, 120 k-points, spin-polarised) on 4 vCPUs, summing to 5.7 min.", "r²SCAN+U single point (12 atoms, 240 k-points, spin-polarised): 14 s on 16 vCPUs (AMD EPYC).", "r²SCAN+U search for the lowest filling of the orbitals, 3 runs (spin-polarised, light settings): from 17 s (24 atoms, 12 k-points) to 5.4 min (12 atoms, 24 k-points) on 4 vCPUs (Intel Xeon), summing to 6.3 min.", "r²SCAN+U relaxation, 3 runs (spin-polarised): from 39 s (12 atoms, 48 k-points, 6 steps) to 1.7 min (24 atoms, 24 k-points, 6 steps) on 4 vCPUs (Intel Xeon), summing to 3.6 min.", "r²SCAN+U single point with band energies (24 atoms, 120 k-points, bands at 88 k-points, spin-polarised): 1.9 min on 4 vCPUs (Intel Xeon 6975P-C).", "r²SCAN+U single point with band energies (24 atoms, 120 k-points, bands at 54 k-points, spin-polarised): 4 s on one H100 GPU.", "Together these used 74 vCPU-minutes and 4 s of an H100."]}}